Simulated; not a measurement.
{"formula": "AgMnTe2", "space_group": "R-3m", "property": "band gap", "method": {"name": "HSE06, without phonons or spin–orbit coupling", "program": "dft", "known_error": "In our tests HSE06 left no gap in two magnets that are measured to have one of about 1 eV or more."}, "notes": ["The calculation keeps the crystal's symmetry, so it could miss a gap that needs orbitals or charges to order, or atoms to pair.", "The remaining notes are on the crystal's structure and ground state.", "r²SCAN can give a metal moments that are too large, or that the real one lacks, and can choose the wrong order."], "caution": "The crystal's structure or ground state is in some doubt; see the notes after the results.", "structure": {"cell": {"a": 4.071, "c": 20.572}, "sites": [["Ag", "3a", 0, 0, 0], ["Mn", "3b", 0, 0, 0.5], ["Te", "6c", 0, 0, 0.2445]], "relaxed_in": "r²SCAN", "starting_structure": "a calculated one from the Alexandria database"}, "values": {"band_gap_eV": 0.0}, "ground_state": {"method": "r²SCAN", "program": "dft", "energy_above_hull_meV_per_atom": 41, "band_gap_eV": 0.0, "band_gap_with_spin_orbit_eV": 0.0, "magnetic_order": "ferromagnetic"}, "notes_on_the_results": {"notes": ["It isn't counted as a half-metal in HSE06: the minority spin has a gap of 1.29 eV, but the Fermi level lies at or beyond its lower edge.", "The remaining notes are on the crystal's structure and ground state.", "The Mn ions lie on a symmetry axis and, by a rough count from the net moment, may have their d level partly filled, and no run started from a Jahn–Teller distortion that alternates from ion to ion. So r²SCAN could have missed a gap that needs such a distortion, or an order of the orbitals or charges."]}, "run_times": {"this_property": ["HSE06 single point with band energies, 2 runs (4 atoms, 196 k-points, bands at 7 k-points, spin-polarised): 59 to 63 s each on 16 vCPUs (Intel Xeon).", "PBEsol+U single point, 2 runs (4 atoms, 36 k-points, spin-polarised): 5 s each on 4 vCPUs (Intel Xeon).", "PBEsol+U search for the lowest filling of the orbitals (4 atoms, 36 k-points, spin-polarised, light settings): 4 s on 4 vCPUs (Intel Xeon).", "Together these used 33 vCPU-minutes."]}}